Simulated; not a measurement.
{"formula": "Cu3PSe3S", "space_group": "Cm", "property": "point defect", "of": {"defect": "interstitial Cu"}, "method": {"name": "HSE06 supercell at one k-point, with the atoms held where r²SCAN left them after a search in PBEsol, and corrected for its size", "program": "VASP 6.6.1, with our DFT code for the band gap and the permittivities, and pydefect 0.10.1 for the correction"}, "notes": ["Where Cu has a partly filled d or f shell, its levels are less sure, since its structures and spins come from semilocal functionals, and a hybrid too can misplace such a shell.", "Only its likeliest places were calculated, so a lower one may have been missed. Only the nearest neighbours are listed, so longer bonds may be left out.", "A shallow level's depth isn't the hybrid's own, since the model takes its mass and permittivity from the study in r²SCAN.", "The remaining notes are on the crystal's structure and ground state.", "r²SCAN puts Cu's and Ag's filled d levels too high, so such a compound's gap is typically 0.6 to 1.1 eV too narrow, and can close."], "caution": "Some of these results are doubtful; see the notes after them.", "structure": {"cell": {"a": 7.631, "b": 7.695, "c": 6.525, "beta": 125.21}, "sites": [["Cu", "2a", 0, 0, 0], ["Cu", "4b", 0.0215, 0.2646, 0.5257], ["P", "2a", 0.5215, 0, 0.0083], ["Se", "2a", 0.1551, 0, 0.7593], ["Se", "4b", 0.1388, 0.2603, 0.2568], ["S", "2a", 0.6315, 0, 0.7748]], "relaxed_in": "r²SCAN", "starting_structure": "a calculated one from the Open Quantum Materials Database"}, "values": {"host_band_gap_eV": 1.13, "stable_charges": [1, 0], "transition_levels": [{"charges": "+1/0", "above_valence_band_eV": 1.09, "below_conduction_band_eV": 0.03, "kind": "shallow donor"}]}, "ground_state": {"method": "r²SCAN", "program": "our DFT code", "energy_above_hull_meV_per_atom": 11, "magnetic_order": "none"}, "notes_on_the_results": {"notes": ["Charges from +3 to −1 were calculated, in a supercell of 48 atoms whose images lie 10.1 Å apart. There, at one mean-value k-point, away from Γ, VASP relaxed eleven defect structures with PBEsol, and then, with r²SCAN, the best at each charge that the defect held. A relaxation stops, often at its first step in the second functional, once it is predicted to gain under 4 meV more in the first or 8 meV in the second, and that gain is counted. One that runs out of steps may have up to 50 meV left. The size correction (after Kumagai and Oba) uses a static permittivity of 12.4 to 13.0 by axis, from our DFT code's perturbation theory with r²SCAN. That functional gives this crystal a direct gap of only 0.52 eV, so the permittivity is a rough one, from a coarse k-mesh that avoids the points of high symmetry.", "VASP then ran HSE06 on three of the defect's structures and on the perfect cell, with the atoms held. Those are the states that were stable in r²SCAN or might become so, with any other spin that lay lowest in PBEsol but that neither of the two could hold, and the hybrid hasn't tested any other charge. The valence-band top is the perfect cell's highest level, moved by r²SCAN's step from its k-point to the true top, and the gap of 1.1 eV is HSE06's by our DFT code.", "As the Fermi level rises through the gap, the defect's charge goes from +1 to 0. (+1/0) is shallow: no deeper state of its electron was found, and a hydrogen-like model with a calculated band mass of 0.4 free-electron masses binds it by roughly 0.034 eV. No negative state was found to be stable in the gap (though the crossing (+1/−1) lies only 0.22 eV inside the conduction band).", "Counting from the valence-band top, the study from r²SCAN's energies, in the same gap, has (+1/0) at 0.91 eV.", "At a charge of +1, it has 1 P at 2.45 Å, 3 Cu at 2.47 Å, 5 Se at 2.55 to 2.83 Å and 1 S at 2.81 Å.", "The remaining notes are on the crystal's structure and ground state.", "The crystal lies 11 meV per atom above another structure of this formula, one from our own calculations in space group Pmn2_1."], "on_the_method": {"known_error": "This sort of defect wasn't checked systematically, but donors' levels deeper than 0.1 eV were 0.3 eV from measured ones on average, and anion vacancies' 0.5 eV."}}, "run_times": {"this_property": ["Our DFT code, r²SCAN single point (8 atoms, 60 k-points): 7 s on 4 vCPUs (Intel Xeon 6975P-C).", "Our DFT code, HSE06 single point with band energies (8 atoms, 100 k-points, bands at 3 k-points): 86 s on 16 vCPUs (AMD EPYC).", "Our DFT code, r²SCAN single point with band energies (8 atoms, 128 k-points, bands at 4 k-points): 14 s on 4 vCPUs (AMD EPYC).", "Our DFT code, r²SCAN DFPT permittivity and Born charges with their ground state (8 atoms, 60 k-points): 2.8 min on 16 vCPUs (AMD EPYC).", "Our DFT code, r²SCAN DFPT Γ-point phonons with their ground state (8 atoms, 60 k-points): 11 min on 16 vCPUs (AMD EPYC).", "pydefect, finite-size charge corrections, 13 runs: 2 to 3 s each on 4 vCPUs (AMD EPYC), summing to 34 s.", "Its runs, timed or not, include those on the perfect crystal, and the semilocal search for the defect's structures."]}}